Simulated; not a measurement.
{"formula": "AgPdF4", "space_group": "I4/mcm", "property": "relaxed structure and formation energy", "method": {"name": "r²SCAN", "program": "dft", "known_error": "On oxides and halides in our tests, it missed measured formation enthalpies by 0.07 eV per atom and volumes by 1% on average. Its competing phases and elements may have used any of our builds. Put on one zero, their energies agreed within 0.13 meV per atom in nine of ten, but about one magnetic run in fifty ended in another state."}, "notes": ["A learned potential took the relaxation's first steps, and DFT finished it. No distortion of lower symmetry was looked for, except any that an order of spins or orbitals brings, so the crystal may be unstable against one.", "The hull is built from a list of measured and predicted phases of these elements, in the same method. Most of those were relaxed by a learned potential and then loosely by DFT, which in a few left the potential's cell as it was.", "In our tests the cohesive energies of 22 transition metals missed by 0.4 eV per atom on average, and a compound carries its elements' errors in proportion.", "The states at the Fermi level are averaged over about 0.1 eV.", "The formation energy is relative to fcc Ag, fcc Pd (ferromagnetic in r²SCAN, unlike the real metal; the moments lower that metal by about 10 meV per Pd atom) and F₂ molecules.", "Without a U, r²SCAN can turn an insulating oxide or halide with moments into a metal.", "r²SCAN can give a metal moments that are too large, or that the real one lacks, and can choose the wrong order."], "caution": "Some of these results are doubtful; see the notes after them.", "values": {"formation_energy_eV_per_atom": -1.375, "energy_above_hull_meV_per_atom": 55, "cohesive_energy_eV_per_atom": 3.12, "band_gap_eV": 0.0, "states_at_fermi_level_per_eV_per_atom": 0.54, "unenhanced_sommerfeld_coefficient_mJ_per_K2_per_mol_of_atoms": 1.27, "density_g_per_cm3": 5.98, "volume_Å3_per_atom": 13.44, "magnetic_order": "ferromagnetic", "kind_of_order_is_decided_in_this_method": false, "net_moment_μB_per_formula_unit": 1.0, "dimensions_of_bonding": 3, "is_polar": false, "nearest_neighbours_Å": {"Pd–F": 1.95, "Ag–F": 2.44}, "neighbours": {"Ag": "8 F at 2.44 Å", "Pd": "8 F (4 at 1.95 and 4 at 2.70 Å) [PdF₄ square, angles 84 to 96°]", "F": "2 Pd at 1.95 and 2.70 Å and 2 Ag at 2.44 Å"}, "shortest_distances_of_other_pairs_Å": {"Ag–Ag": 3.82, "Pd–Pd": 3.82, "Ag–Pd": 3.86}, "lowest_mixture_of_other_formulas": [{"formula": "Ag2PdF6", "space_group": "P4_2/mnm", "share_of_atoms": 0.75, "formation_energy_eV_per_atom": -1.435, "structure_is_from": "OQMD"}, {"formula": "PdF2", "space_group": "Pa-3", "share_of_atoms": 0.25, "formation_energy_eV_per_atom": -1.412, "structure_is_from": "the Materials Project"}], "energy_above_that_mixture_meV_per_atom": 55}, "structure": {"cell": {"a": 5.407, "c": 11.031}, "sites": [["Ag", "4a", 0, 0, 0.25], ["Pd", "4d", 0, 0.5, 0], ["F", "16l", 0.1902, 0.6902, 0.1183]], "relaxed_in": "r²SCAN", "before_relaxation": {"source": "a calculated one from the Open Quantum Materials Database", "space_group": "I4/mcm", "cell": {"a": 5.408, "c": 10.613}, "sites": [["Ag", "4a", 0, 0, 0.25], ["Pd", "4d", 0, 0.5, 0], ["F", "16l", 0.189, 0.689, 0.1259]]}}, "notes_on_the_results": {"notes": ["Through its 8 F, Ag shares edges with 4 Ag and 8 Pd. Through its 8 F, Pd shares edges with 8 Ag and 4 Pd.", "Another structure of this formula, one from Alexandria in space group P2_1/c, lies 44 meV per atom below the crystal. That structure has a formation energy of −1.418 eV per atom and 13.5 Å³ per atom, and is listed with 12 atoms in its primitive cell. On its own mesh of k-points, that structure's gap is 0.2 eV in r²SCAN (a full calculation may find another magnetic order, and a gap that differs by about 1 eV).", "The PdF₂ in the mixture lies 2 meV per atom below its usual form, which is in space group P4_2/mnm (COD 2310524).", "The magnetic order is undecided, since the lowest states are too close to rank with confidence."]}, "run_times": {"relaxation_and_ground_state": ["The learned potential PET-MAD, first guess at the structure, which DFT may not use (12 atoms): 14 s on 4 vCPUs (AMD EPYC).", "r²SCAN single point, 8 runs (12 atoms): from 9 s (75 k-points, spin-polarised) to 32 s (200 k-points, spin-polarised, light settings) on 4 vCPUs, summing to 2.4 min.", "r²SCAN single point, 9 runs (spin-polarised): from 9 s (24 atoms, 100 k-points, light settings) to 28 s (48 atoms, 64 k-points, light settings) on 16 vCPUs, summing to 2.3 min.", "r²SCAN relaxation (12 atoms, 245 k-points, spin-polarised, 7 steps): 11 s on 16 vCPUs (AMD EPYC).", "r²SCAN single point with band energies, 2 runs (12 atoms, 600 k-points, spin-polarised): 14 s (bands at 14 k-points) and 21 s (bands at 153 k-points) on 16 vCPUs (AMD EPYC).", "Together these used 59 vCPU-minutes."]}}